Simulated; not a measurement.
{"fragment": "SiBr2", "formula": "SiBr2", "face": "hexagonal MoSi₂(10-11)", "about": "Part of a network of reactions for the thermal atomic layer deposition of MoSi2 on itself. The slab was cut from the crystal at rev-vdW-DF2's lattice (a = 4.612, c = 6.600 Å), and is 6.8 Å thick, with its lowest 45% of atoms held and Si outermost. In rev-vdW-DF2 it had the lowest surface energy, by only 0.7%, of 24 endings of 6 low-index faces that aren't polar, each in its smallest cell, at chemical potentials midway between those of the film's equilibria with its two neighbouring solids. In rev-vdW-DF2's tests of this slab with Cl, CO and an adatom, a finer k-mesh than the energies' moved an energy of adsorption by up to 0.02 eV (1.5%), a wider cell (where the site was the same) by 0.02 eV (1.3%), and more held layers by 0.03 eV (2.0%), where the percentages are of those energies' mean size. The solid MoSi2 of a cycle's reactions is the usual form, against which this one's static energy is +0.028 eV an atom in rev-vdW-DF2. The film is taken to be this form of the crystal, though it may grow in another, or be amorphous.", "method": "Plane-wave PAW DFT. rev-vdW-DF2 made the structures and vibrations, from starts that learned potentials proposed, and r²SCAN+rVV10, optB88-vdW and RPBE are single points on those structures. optB88-vdW is close kin to rev-vdW-DF2, so their agreement shows little, and RPBE has no dispersion, so it binds large fragments too weakly. A star marks what is adsorbed. Each fragment is alone in its cell on a clean face, where a film that grows is crowded and rough. Energies are electronic, with no zero-point energy unless they say so. The slab is Mo18Si42, with its lowest 27 atoms held, in a cell of 1.07 nm² by 22.5 Å, with a dipole correction. Its k-mesh is 2×2 shifted for structures and 3×3 for energies, which are extrapolated from a Gaussian smearing of 0.2 eV. Each energy had a search for lower electronic states. rev-vdW-DF2's also tested for a magnet, and the other methods have spin only where it found one. Free molecules and solids were relaxed in rev-vdW-DF2 too, in cells and meshes of their own, and each method has one cutoff for them and the slab. Atoms count as bonded within 1.22 times the sum of their covalent radii plus 0.1 Å, and hollows of different stacking aren't told apart. Wavenumbers are with the slab held still, so by the reduced mass the stretch of a bond to one of its atoms is too low, by up to about half where that atom is much the lighter.", "search": "The learned potential PET-MAD relaxed 112 starts, which were made by docking it at random sites. It then tried 64 changes to the lowest. Another learned potential relaxed 144 more starts. DFT relaxed 5 of the proposed structures.", "known_errors": ["Against 9 binding energies of H, O and small molecules on Ru, Rh and Ir, derived from measurements, the mean absolute error was 0.33 eV (29% of the mean size) in rev-vdW-DF2, 0.49 (43%) in r²SCAN+rVV10, 0.33 (29%) in optB88-vdW and 0.29 (25%) in RPBE. In rev-vdW-DF2, all of them were too strong. RPBE's error is mostly that of NH₃ and two alkanes, which it binds too weakly or not at all. In rev-vdW-DF2, 7 differences between them of over 0.2 eV (0.61 on average) were 25% off, and 100% had the right sign. So rev-vdW-DF2 missed our pass mark (0.2 eV and 25%, with differences under 50% off and 85% right in sign). Trends between faces are barely tested. No measured case had a halogen, a precursor or a large ligand, or was on Mo or a compound.", "A random 75 early fragments were searched again, about three times as hard and from another seed. In rev-vdW-DF2 that found a state over 0.1 eV lower (3% of a mean formation energy) in 6 of them, by at most 0.8 eV. The larger ones among them had had about 50 to 65 starts on PET-MAD, where later ones have 112."], "first_starts_that_became_something_else_on_PET-MAD": {"SiBr* + Br*": 32}, "adsorption_energy_eV": {"reaction": "SiBr2(g) → SiBr2*", "rev-vdW-DF2": -2.45, "r²SCAN+rVV10": -2.78, "optB88-vdW": -2.43, "RPBE": -1.58, "range": "1.20 eV, 52% of their mean size (0.35 eV without RPBE)", "signs": "agree"}, "formation_energy_eV": {"reaction": "2 HBr(g) + SiH4(g) → SiBr2* + 3 H2(g)", "rev-vdW-DF2": -2.67, "r²SCAN+rVV10": -2.73, "optB88-vdW": -2.7, "RPBE": -1.71, "range": "1.02 eV, 42% of their mean size (0.06 eV without RPBE)", "signs": "agree"}, "desorption": {"about": "Whole, by detailed balance with an ideal gas, assuming that every collision sticks with no barrier, on 15 sites a nm². It may react sooner. The adsorbate's atoms vibrate harmonically on a rigid slab, with imaginary modes and those under 50 cm⁻¹ raised to that, which understates the entropy of what is loosely bound.", "°C": [200, 300, 400], "rev-vdW-DF2_zero_point_change_on_adsorbing_eV": 0.04, "free_energy_of_adsorption_at_10_Pa_eV": {"rev-vdW-DF2": [-1.1, -0.84, -0.57], "r²SCAN+rVV10": [-1.43, -1.17, -0.91], "optB88-vdW": [-1.08, -0.82, -0.56], "RPBE": [-0.23, 0.04, 0.3]}, "log10_rate_constant_per_s": {"rev-vdW-DF2": [-8.0, -3.6, -0.6], "r²SCAN+rVV10": [-11.5, -6.6, -3.1], "optB88-vdW": [-7.8, -3.5, -0.5], "RPBE": [1.3, 4.1, 5.9], "range": [12.8, 10.7, 9.0], "range_without_RPBE": [3.7, 3.1, 2.6]}}, "in_rev-vdW-DF2": {"bonded": "Si to 1 Mo and 1 Si", "bonds_to_the_slab_Å": {"Si2–Si(s)": [2.42], "Si2–Mo(s)": [2.5]}, "own_bonds_Å": {"Br1–Si2": 2.29, "Si2–Br3": 2.26}, "bader_charge_e": -0.19, "bader_charges_e": {"Br1": -0.63, "Si2": 1.08, "Br3": -0.64}, "work_function_eV": {"clean": 5.07, "with_it": 5.29}, "d_band_centre_of_the_bonded_atoms_when_clean_eV": -0.1, "largest_move_of_a_slab_atom_Å": 0.64, "wavenumbers_cm-1": "21 46 47 83 88 152 244 373 414", "poses_and_their_eV_above_it_on_the_structures_mesh": [["Si to 1 Mo and 1 Si", 0.0], ["Si to 1 Mo and 1 Si", 0.22]], "structure_Å": "Br1 0.00 0.00 2.31; Si2 -0.93 1.74 1.16; Br3 -1.45 3.17 2.84; Mo(s) -0.33 2.41 -1.18; Si(s) -2.97 0.86 0.20"}, "doubts": ["Some of these results are doubtful; see the notes after them."], "notes_on_the_results": {"doubts": ["In DFT 2 of its 5 starts didn't stay whole, and the lowest of those became SiBr* + Br*, so this minimum may be a high and short-lived one, whose energy is no guide to how strongly the face binds it."]}, "run_times": ["a search for a fragment's poses with the learned potential PET-MAD (63 atoms): 424 s on 16 vCPUs (Intel Xeon).", "relaxations with a learned potential, and not DFT (63 atoms): 14 s on one shared H100.", "rev-vdW-DF2 relaxation of a slab, 6 runs (60 to 63 atoms): 35 to 135 s each on 16 vCPUs (AMD EPYC, Intel Xeon).", "rev-vdW-DF2 single point on a slab, with a search for lower electronic states, 3 runs (60 to 63 atoms): 17 to 213 s each on 16 vCPUs (AMD EPYC, Intel Xeon).", "r²SCAN+rVV10 single point on a slab, with a search for lower electronic states, 2 runs (60 to 63 atoms): 61 to 82 s each on 16 vCPUs (AMD EPYC).", "optB88-vdW single point on a slab, with a search for lower electronic states, 2 runs (60 to 63 atoms): 21 to 101 s each on 16 vCPUs (AMD EPYC, Intel Xeon).", "RPBE single point on a slab, with a search for lower electronic states, 2 runs (60 to 63 atoms): 27 to 34 s each on 16 vCPUs (AMD EPYC, Intel Xeon).", "rev-vdW-DF2 force constants of an adsorbate by finite differences in the DFT code (63 atoms): 279 s on 16 vCPUs (Intel Xeon)."]}